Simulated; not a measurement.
{"formula": "Zr5CoPt2", "space_group": "Pbam", "property": "plasma frequency and Fermi velocity", "method": {"name": "r²SCAN", "program": "The DFT code and BoltzTraP2 26.3.1", "known_error": "In our tests on 28 metals, its plasma frequencies missed the measured ones by 13% in the median and were mostly too high, most of all in the magnets Fe and FeSn, at 1.7 and 2.6 times the measured."}, "notes": ["BoltzTraP2 interpolated the bands from 2052 irreducible k-points. The sums over the Fermi surface are at 300 K, without spin–orbit coupling. The plasma frequency is Drude's, unscreened. All electrons are taken to have one mean free path λ, which isn't calculated. Correlations that make electrons heavier are left out.", "The remaining notes are on the crystal's structure and ground state.", "r²SCAN puts the magnetic metals Cr, Fe and Co too low in energy beside many of their compounds, so one that has been made can seem unstable, most of all where that element is among its competing phases."], "structure": {"cell": {"a": 7.672, "b": 11.115, "c": 3.712}, "sites": [["Zr", "2a", 0, 0, 0], ["Zr", "4g", 0.1478, 0.2913, 0], ["Zr", "4h", 0.1792, 0.5706, 0.5], ["Co", "2c", 0, 0.5, 0], ["Pt", "4h", 0.0735, 0.8263, 0.5]], "relaxed_in": "r²SCAN", "starting_structure": "a calculated one from the Alexandria database"}, "values": {"plasma_frequency_eV": 2.63, "rms_fermi_velocity_1e5_m_per_s": 2.48, "resistivity_times_mean_free_path_1e-16_ohm_m2": 19.1, "lowest_plasma_frequency_eV": 2.01, "highest_plasma_frequency_eV": 3.26, "resistivity_times_mean_free_path_along_best_axis_1e-16_ohm_m2": 13.4, "resistivity_times_mean_free_path_along_worst_axis_1e-16_ohm_m2": 30.6}, "ground_state": {"method": "r²SCAN", "program": "dft", "energy_above_hull_meV_per_atom": 62, "magnetic_order": "none"}, "notes_on_the_results": {"notes": ["The plasma frequency is 3.26 eV along c, 2.48 along a and 2.01 along b, with a root mean square of 2.63. On their own k-mesh, these sums have 0.85 states per eV and atom at the Fermi level.", "The resistivity times λ is 13.4 × 10⁻¹⁶ Ω m² along c, 20.2 along a and 30.6 along b, with a harmonic mean of 19.1."]}, "run_times": {"this_property": ["r²SCAN single point with band energies, 12 runs (16 atoms, 162 k-points): from 31 s (bands at 50 k-points) to 2.3 min (bands at 684 k-points) on 16 vCPUs, summing to 10 min.", "BoltzTraP2, band interpolation and Boltzmann transport, 5 runs (16 atoms): from 4 s (16 bands, 50 irreducible k-points) to 23 s (16 bands, 2,052 irreducible k-points) on 4 vCPUs (AMD EPYC), summing to 42 s.", "Together these used 2.7 vCPU-hours."]}}